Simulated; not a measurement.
{"formula": "Cu15Zn4Si", "space_group": "P4/mmm", "property": "plasma frequency and Fermi velocity", "method": {"name": "r²SCAN", "program": "The DFT code and BoltzTraP2 26.3.1", "known_error": "In our tests on 28 metals, its plasma frequencies missed the measured ones by 13% in the median and were mostly too high, most of all in the magnets Fe and FeSn, at 1.7 and 2.6 times the measured."}, "notes": ["BoltzTraP2 interpolated the bands from 3861 irreducible k-points. The sums over the Fermi surface are at 300 K, without spin–orbit coupling. The plasma frequency is Drude's, unscreened. All electrons are taken to have one mean free path λ, which isn't calculated. Correlations that make electrons heavier are left out."], "structure": {"cell": {"a": 3.63, "c": 17.976}, "sites": [["Cu", "1a", 0, 0, 0], ["Cu", "2e", 0, 0.5, 0.5], ["Cu", "2g", 0, 0, 0.1983], ["Cu", "2g", 0, 0, 0.3995], ["Cu", "4i", 0, 0.5, 0.0968], ["Cu", "4i", 0, 0.5, 0.2991], ["Zn", "2h", 0.5, 0.5, 0.1989], ["Zn", "2h", 0.5, 0.5, 0.3996], ["Si", "1c", 0.5, 0.5, 0]], "relaxed_in": "r²SCAN", "starting_structure": "a calculated one from the Alexandria database"}, "values": {"plasma_frequency_eV": 7.45, "rms_fermi_velocity_1e5_m_per_s": 9.43, "resistivity_times_mean_free_path_1e-16_ohm_m2": 8.64, "lowest_plasma_frequency_eV": 7.13, "highest_plasma_frequency_eV": 7.61, "resistivity_times_mean_free_path_along_best_axis_1e-16_ohm_m2": 8.23, "resistivity_times_mean_free_path_along_worst_axis_1e-16_ohm_m2": 9.58}, "ground_state": {"method": "r²SCAN", "program": "dft", "energy_above_hull_meV_per_atom": 8, "magnetic_order": "none"}, "notes_on_the_results": {"notes": ["The plasma frequency is 7.61 eV in the ab plane and 7.13 along c, with a root mean square of 7.45. On their own k-mesh, these sums have 0.28 states per eV and atom at the Fermi level.", "The resistivity times λ is 8.23 × 10⁻¹⁶ Ω m² in the ab plane and 9.58 along c, with a harmonic mean of 8.64."]}, "run_times": {"this_property": ["r²SCAN single point with band energies, 21 runs (20 atoms, 256 k-points): from 10 s (bands at 45 k-points) to 1.9 min (bands at 481 k-points) on 16 vCPUs, summing to 17 min.", "BoltzTraP2, band interpolation and Boltzmann transport, 5 runs (20 atoms, 11 bands): from 10 s (45 irreducible k-points) to 34 s (1,444 irreducible k-points) on 4 vCPUs (AMD EPYC), summing to 1.8 min.", "BoltzTraP2, band interpolation and Boltzmann transport (20 atoms, 11 bands, 3,861 irreducible k-points): 83 s on 32 vCPUs (Intel Xeon).", "Together these used 5.3 vCPU-hours."]}}